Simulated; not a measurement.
{"formula": "BaSr2ZnO4", "space_group": "Cmcm", "property": "elastic stiffness", "method": {"name": "r²SCAN, from the stresses under strains of about 1% with the atoms relaxed, at 0 K", "program": "dft", "known_error": "In our tests of r²SCAN on semiconductors and insulators without moments, the bulk modulus was typically 6% from the measured one (167 crystals), and the shear modulus 4%, mostly too high (57)."}, "notes": ["The constants are the independent ones, in Voigt's notation, with x along a and y in the plane of a and b.", "The first three moduli are a polycrystal's, as Hill's means of Reuss's and Voigt's bounds, and they give the sound speeds and the Debye temperature. The hydrostatic bulk modulus is a single crystal's, in the limit of zero pressure. The minimum conductivity is Cahill's estimate of what vibrations alone would carry in the same solid fully disordered, at high temperature, and isn't the crystal's.", "An elastically stable crystal can still have unstable vibrations.", "The remaining notes are on the crystal's structure and ground state.", "The gap in r²SCAN is typically 20 to 30% too narrow, by our tests."], "values": {"bulk_modulus_GPa": 90.1, "shear_modulus_GPa": 47.6, "young_modulus_GPa": 121, "poisson_ratio": 0.28, "elastically_stable": true, "elastic_constants_GPa": {"C11": 168, "C12": 60.6, "C13": 45.8, "C22": 161, "C23": 53.9, "C33": 162, "C44": 36.0, "C55": 48.2, "C66": 47.0}, "density_g_per_cm3": 5.48, "hydrostatic_bulk_modulus_GPa": 90.0, "bulk_modulus_bounds_GPa": [90.0, 90.1], "shear_modulus_bounds_GPa": [47.0, 48.3], "universal_anisotropy_index": 0.14, "bulk_over_shear_modulus": 1.89, "young_moduli_along_x_y_z_GPa": [140, 130, 139], "linear_compressibilities_along_x_y_z_per_TPa": [3.6, 3.52, 3.98], "longitudinal_sound_speed_km_per_s": 5.29, "transverse_sound_speed_km_per_s": 2.95, "mean_sound_speed_km_per_s": 3.28, "debye_temperature_K": 382, "minimum_lattice_thermal_conductivity_W_per_m_K": 0.95}, "structure": {"cell": {"a": 3.58, "b": 12.109, "c": 12.345}, "sites": [["Ba", "4c", 0, 0.1059, 0.25], ["Sr", "8f", 0, 0.369, 0.0459], ["Zn", "4c", 0, 0.8335, 0.25], ["O", "4a", 0, 0, 0], ["O", "4c", 0, 0.4218, 0.25], ["O", "8f", 0, 0.2658, 0.6264]], "relaxed_in": "r²SCAN", "starting_structure": "a calculated one from the Alexandria database"}, "ground_state": {"method": "r²SCAN", "program": "dft", "energy_above_hull_meV_per_atom": 23, "magnetic_order": "none"}, "run_times": {"this_property": ["r²SCAN relaxation in a fixed cell for the elastic constants, 7 runs (16 atoms, 80 k-points): from 9 s (2 steps) to 17 s (5 steps) on 16 vCPUs (AMD EPYC), summing to 97 s."]}}